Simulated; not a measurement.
{"property": "the formation energy and dipole of a step, from a vicinal face", "crystal": "fcc Co", "terrace": "(100)", "step": "the step along [011]", "vicinal_face": "(5 -1 1)", "PBEsol_sizes_ang": {"terraces' width": 6.12, "step's period": 2.45, "step's height": 1.73}, "series": ["The step along [011] on fcc Co(100), by the terraces' width", "The step along [011] between (100) terraces, on the (5 -1 1) faces of fcc crystals, by the crystal"], "method": "Plane-wave PAW DFT in VASP 6.6.1, in r²SCAN+rVV10, PBEsol, RPBE and LDA, with the dataset Co (made for PBE), a cutoff of 400 eV and 0.3 eV of first-order Methfessel–Paxton smearing, from which the energies are extrapolated to none. In rVV10, b is 11.95. PBEsol relaxed the atoms, keeping their symmetry, until no force passed 0.008 eV/Å, with rough real-space projectors and 48 k-points in the whole zone. Each method's energy is a single point on that structure, stretched to the method's own bulk lattice, on 243 k-points in PBEsol and as dense a mesh in the others. Each slab's energy includes a small correction for the truncation of its Ewald sum. The runs began ferromagnetic, with collinear spins. There is no spin–orbit, zero-point or thermal term. No reconstruction was tried, though some real faces and edges have one.", "definitions": "A vicinal face is a regular staircase of terraces and steps, each one layer high. The step's energy is the face's energy less that of its terraces, for each period or length of step, so it includes the steps' interaction at this spacing. The terraces' part is read from a straight line through the energies of relaxed flat slabs of 5 to 15 layers, whose single points have 2048 k-points, at as many Co atoms for the area projected on the terrace. That fit, and the mean that gives the terrace's work function, weight the thicker slabs more. The dipole is the fall in the work function from the flat terrace's, times the face's area for each period of step and the vacuum's permittivity, and is positive with its positive end outward. Each slab was cut from the bulk crystal with a centre of inversion, so that its two faces are alike, and no atom is held. Lengths are in Å, and atoms are listed from the outermost in. Neighbours are those within 2.94 Å as cut. An atom's move and the mean change in its distances to them are from the slab as cut. Its d centre is the mean energy of its filled d states, relative to the Fermi level. Its moment is that within its PAW sphere.", "known_errors": "This method missed our check against 13 measured step energies, some of which are free energies at high temperature. r²SCAN+rVV10's median error was 17% (PBEsol 11%, LDA 14%, RPBE 41%), within our mark of 20%, but only 61% of clearly different pairs came in the right order, where we asked for 80%. Its eight values on Cu, Ag, Pt and Pb were all within 20%, and two on TiN(100) within 31%. On Nb(110) it was five times the measured value, whose surface probably held oxygen. Its dipoles were 28% under the measured one on Cu(111), and 76% under on Pt(111). In PBEsol tests, steps' energies on Cu(111), Cu(100), Ru(0001), Mo(110) and Ir(111) stayed within ±1.5% in slabs 16 to 24 Å thick. Al's were up to 17% higher at 18 Å than at 24 Å with a denser k-mesh and wider smearing, and their dipoles were up to 3.5 times as large, or of the other sign. From 24 to 36 Å, four of Al's then stayed within ±3%, though their dipoles still moved by 10 to 28%. One on Ir(110) varied by ±9% from 18 to 30 Å, one on Pb(100) by ±10% from 18 to 24 Å, and one on Pb(111) by ±13% from 18 to 36 Å. On wide terraces of Cu and Ag, a k-mesh 1.7 times as dense each way moved them by 1 to 3%. Relaxing in each method moved those on Cu, Ru, Mo and TiN(100) by at most 0.5%. None of 13 steps found a lower structure when shaken in a cell twice as long. For cobalt, r²SCAN+rVV10 may be unreliable. Unlike PBEsol, RPBE and the LDA, it puts the fcc crystal below the hcp one in our runs, and its energies of steps on fcc Co(100) are 53 to 71% above PBEsol's.", "step_energy_meV_per_period": {"r²SCAN+rVV10": 353, "PBEsol": 221, "RPBE": 189, "LDA": 225}, "step_energy_meV_per_ang": {"r²SCAN+rVV10": 142.4, "PBEsol": 90.1, "RPBE": 75.2, "LDA": 92.7}, "agreement": "The methods agree on its sign, and their range is 67% of their mean.", "changes_in_PBEsol's_energy_per_period_in_numerical_checks": {"a slab about 13 Å thick in place of 18": "+1 meV (1%)", "a k-mesh about 1.25 times as coarse each way": "-2 meV (1%)", "the two flat slabs of the nearest thicknesses in place of the line through all": "+1 meV (0%)"}, "vicinal_face's_surface_energy_J_per_m2": {"r²SCAN+rVV10": 3.024, "PBEsol": 3.055, "RPBE": 2.292, "LDA": 3.339}, "vicinal_face's_work_function_eV": {"r²SCAN+rVV10": 4.44, "RPBE": 4.24, "LDA": 4.91}, "step_dipole_debye_per_period": {"r²SCAN+rVV10": 0.007, "RPBE": 0.052, "LDA": 0.08}, "left_out": "That work function and the dipole aren't given in PBEsol, where the runs met their tolerance on the energy before the densities had settled enough for those.", "in_PBEsol": {"missing_neighbours_per_period_beyond_the_terraces'": 1.0, "estimate_from_the_terrace's_energy_and_square_roots_of_neighbour_counts_meV_per_period": 288, "fall_in_the_step's_energy_by_relaxation_meV_per_period": 38, "slab": {"face": "(5 -1 1)", "atoms": {"Co": 26}, "thickness_in_the_terrace's_layers": 10.4, "cell_ang": [[2.448, 0.0, 0.0], [1.224, 6.361, 0.0], [0.0, 0.0, 28.7]], "upper_face's_atoms_that_lack_neighbours": ["Co at 2.45 3.99 22.57; 7 neighbours; moved by +0.00 -0.01 -0.10; bonds -2.0%; d centre -2.03 eV; 1.81 μB", "Co at 2.45 1.66 21.97; 8 neighbours; moved by +0.00 +0.01 -0.05; bonds -1.2%; d centre -2.10 eV; 1.82 μB", "Co at 1.22 5.67 21.39; 10 neighbours; moved by +0.00 +0.01 +0.04; bonds -0.3%; d centre -2.16 eV; 1.68 μB"]}}, "terrace's_surface_energy_J_per_m2": {"r²SCAN+rVV10": 2.775, "PBEsol": 2.939, "RPBE": 2.19, "LDA": 3.225}, "terrace's_work_function_eV": {"r²SCAN+rVV10": 4.45, "PBEsol": 4.78, "RPBE": 4.36, "LDA": 5.1}, "bulk_lattices_ang": {"r²SCAN+rVV10": {"a": 3.503}, "PBEsol": {"a": 3.462}, "RPBE": {"a": 3.552}, "LDA": {"a": 3.426}}, "bulk_moments_muB": {"r²SCAN+rVV10": 1.88, "PBEsol": 1.62, "RPBE": 1.7, "LDA": 1.53}, "run_times": ["r²SCAN+rVV10 fit of a bulk lattice, in VASP (1 atoms): 258 s on 16 vCPUs (AMD EPYC).", "PBEsol fit of a bulk lattice, in VASP (1 atoms): 46 s on 16 vCPUs (Intel Xeon).", "RPBE fit of a bulk lattice, in VASP (1 atoms): 104 s on 16 vCPUs (AMD EPYC).", "LDA fit of a bulk lattice, in VASP (1 atoms): 99 s on 16 vCPUs (AMD EPYC).", "PBEsol relaxation of a slab, in VASP, 13 runs (5 to 26 atoms): 171 to 1,875 s each on 16 vCPUs (AMD EPYC, Intel Xeon).", "r²SCAN+rVV10 single point of a slab, in VASP, 13 runs (5 to 26 atoms): 587 to 11,012 s each on 16 vCPUs (AMD EPYC, Intel Xeon).", "PBEsol single point of a slab, in VASP, 17 runs (5 to 26 atoms): 265 to 3,512 s each on 16 vCPUs (AMD EPYC, Intel Xeon).", "RPBE single point of a slab, in VASP, 12 runs (5 to 26 atoms): 239 to 3,549 s each on 16 vCPUs (AMD EPYC, Intel Xeon).", "LDA single point of a slab, in VASP, 13 runs (5 to 26 atoms): 192 to 3,329 s each on 16 vCPUs (AMD EPYC, Intel Xeon)."]}